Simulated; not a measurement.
{"formula": "Ba(NH3)2S2", "space_group": "P-1", "property": "one free layer's structure and bands, and the energy to peel it off the crystal", "method": {"name": "r²SCAN+rVV10, with HSE06 for the gap that is marked so", "program": "dft", "known_error": "In our tests its exfoliation energies lay within the wide scatter of measurements for three crystals and 35% under the one measurement for a fourth, the gaps of 11 monolayers were on average a fifth narrower than tunnelling spectra give on a substrate (which itself narrows them), and the ionisation energies of three dichalcogenides were within 0.15 eV of the usual values on a substrate, so that with the narrow gaps their affinities came out 0.4 to 0.6 eV too large, while wide-gap BN's ionisation energy was 1.5 eV too small. Those tests were all without HSE06."}, "notes": ["The layers touch through hydrogen atoms and may be held by hydrogen bonds, which hold none of the crystals in our tests.", "Here k is in the reciprocal vectors of the layer's cell.", "The layer's values leave out spin–orbit coupling.", "The shortest contact between the crystal's layers is H–H.", "The layer was relaxed with about 14 Å of vacuum between its images, keeping its symmetry, and wasn't tested for distortions or unstable vibrations. Its cell is converged to about 0.3% by its stress, with any steps made between relaxations in fixed cells.", "The space group and the ground state are the bulk crystal's, as are the sizes of the errors in the later notes, though their warnings about the method hold for the layer too.", "The remaining notes are on the crystal's structure and ground state.", "The gap in r²SCAN+rVV10 is typically 20 to 30% too narrow, by our tests."], "caution": "Some of these results are doubtful; see the notes after them.", "values": {"exfoliation_energy_meV_per_Å2": 21.1, "exfoliation_energy_meV_per_atom": 37, "layer_band_gap_eV": 1.88, "layer_gap_is_direct": false, "layer_least_direct_gap_eV": 2.09, "layer_valence_top_at": "k = (0.5, 0)", "layer_conduction_bottom_at": "Γ", "layer_band_gap_hse06_eV": 2.35, "layer_ionisation_energy_eV": 3.06, "layer_electron_affinity_eV": 1.18, "layer_magnetic_order": "none", "layer_thickness_between_outermost_nuclei_Å": 7.49, "layer_strain_when_freed_percent": {"least": -1.0, "greatest": -0.3}, "layer_spacing_in_the_crystal_Å": 7.34, "shortest_contact_between_layers_Å": 2.08}, "structure": {"free_layer": {"layer_group_in_its_standard_setting": "c2/m11", "cell": {"a": 4.366, "b": 4.366, "gamma": 89.7}, "columns": ["element", "x", "y", "height_Å"], "atoms": [["Ba", 0.0, 0.0, 0.0], ["N", 0.9407, 0.9407, -2.934], ["N", 0.0593, 0.0593, 2.934], ["H", 0.0383, 0.0383, -3.746], ["H", 0.7111, 0.9766, -2.971], ["H", 0.9766, 0.7111, -2.971], ["H", 0.0234, 0.2889, 2.971], ["H", 0.2889, 0.0234, 2.971], ["H", 0.9617, 0.9617, 3.746], ["S", 0.4951, 0.4951, -1.058], ["S", 0.5049, 0.5049, 1.058]], "relaxed_in": "r²SCAN+rVV10"}, "bulk_crystal": {"cell": {"a": 4.398, "b": 4.39, "c": 7.769, "alpha": 72.56, "beta": 82.13, "gamma": 89.91}, "sites": [["Ba", "1a", 0, 0, 0], ["N", "2i", 0.1934, 0.1951, 0.5955], ["H", "2i", 0.1566, 0.3377, 0.4708], ["H", "2i", 0.2446, -0.0223, 0.5812], ["H", "2i", 0.3881, 0.2828, 0.6245], ["S", "2i", 0.4533, 0.4141, 0.1437]], "relaxed_in": "r²SCAN+rVV10", "starting_structure": "a calculated one from the Alexandria database"}}, "ground_state": {"method": "r²SCAN+rVV10", "program": "dft", "energy_above_hull_meV_per_atom": 12, "magnetic_order": "none"}, "notes_on_the_results": {"notes": ["The layer changes its shape when it's freed, with atoms moving by up to 0.6 Å.", "Where the edges lie is less sure than the gap, since other valleys may come close.", "In HSE06, by the DFT code, at the same positions and without spin–orbit coupling, the layer's gap is 2.35 eV, indirect by 0.22 eV. The crystal's gap in HSE06 is 2.86 eV.", "The lowest empty level lies so near the vacuum's that it may be a diffuse state, which spreads out from the layer's faces. Its depth, and so the gap and the affinity, can depend much on the functional."]}, "run_times": {"this_property": ["r²SCAN+rVV10 single point, 8 runs (11 atoms, 144 k-points): 6 to 11 s each on 16 vCPUs (Intel Xeon), summing to 64 s.", "r²SCAN+rVV10 single point, 2 runs (11 atoms, 36 k-points, cell with vacuum): 16 to 17 s each on 4 vCPUs (Intel Xeon).", "r²SCAN+rVV10 relaxation in a fixed cell, 6 runs (11 atoms): from 6 s (36 k-points, cell with vacuum, 10 steps) to 16 s (144 k-points, 11 steps) on 16 vCPUs, summing to 66 s.", "r²SCAN+rVV10 single point with band energies, 2 runs (11 atoms, 36 k-points, cell with vacuum): 5 s (bands at 24 k-points) and 13 s (bands at 57 k-points) on 16 vCPUs (Intel Xeon).", "HSE06 single point with band energies, 2 runs (11 atoms): 9 s (36 k-points, bands at 1 k-point, cell with vacuum) and 10 s (72 k-points, bands at 2 k-points) on 16 vCPUs (Intel Xeon).", "Together these used 47 vCPU-minutes."]}}